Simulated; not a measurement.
{"formula": "Ti4C3P", "space_group": "R-3m", "property": "orbital make-up of the electronic states", "method": {"name": "r²SCAN, with Löwdin's projections of the states", "program": "our DFT code", "known_error": "In our tests on 61 crystals, our DFT code and VASP agreed within 0.05 eV on a centre and 1 point on a share nine times in ten, but another choice of orbitals often changes a share by 10 to 60% of itself, and typically moves a centre by 0.1 eV, or by 0.3 for an early metal's d and 0.7 for a metal's p."}, "notes": ["Our DFT code projects the states on free atoms' orbitals, made orthogonal by Löwdin's method, and our own script averages over energy, so counts and shares are approximate.", "A shell's centre is the mean energy of the middle 80% of its filled states, over all its element's atoms, and its marks are the means around their 10% and 90% points. Its count includes its share of the bonds, so a formally empty shell has one too.", "Energies are from the Fermi level, and states are counted down to −17 eV. A shell may have gaps between its marks, so its centre is a mean and needn't be a level. Weight in a distant band can pull a mark far out, and the centre too.", "Densities of states are of both spins, and are converged to about 5%, except beside narrow peaks and in dips. Those at the Fermi level are averaged over about 0.1 eV, so beside a steep edge they take in its tail.", "The rest of the states lies in shells that aren't named, such as most elements' outer s, or in no orbital, as between the atoms. Most metals' empty p shells aren't projected on, so their neighbours' counts and shares take in part of that weight."], "structure": {"cell": {"a": 3.137, "c": 32.008}, "sites": [["Ti", "6c", 0, 0, 0.1124], ["Ti", "6c", 0, 0, 0.3708], ["C", "3a", 0, 0, 0], ["C", "6c", 0, 0, 0.255], ["P", "3b", 0, 0, 0.5]], "relaxed_in": "r²SCAN", "starting_structure": "a calculated one, made by putting other elements into a structure from the Materials Project or the Crystallography Open Database and relaxing it with the learned potential PET-OMat"}, "values": {"filled_shells": {"Ti 3d": {"electrons_per_atom": 2.8, "centre_eV": null, "lower_mark_eV": null, "upper_mark_eV": -1.1}, "C 2p": {"electrons_per_atom": 3.4, "centre_eV": -3.4, "lower_mark_eV": -5.1, "upper_mark_eV": -2.0}, "P 3p": {"electrons_per_atom": 3.8, "centre_eV": -3.72, "lower_mark_eV": -6.1, "upper_mark_eV": -1.1}}, "states_at_the_fermi_level_per_eV_per_atom": 0.22, "mean_states_per_eV_per_atom_in_ranges_from_the_fermi_level": {"−1.5 to 0 eV": 0.2, "−0.3 to 0 eV": 0.21, "0 to 0.3 eV": 0.24, "0 to 1.5 eV": 0.5}, "shares_at_the_fermi_level_percent": {"Ti 3d": 78, "C 2p": 10, "P 3p": 9, "the rest": 3}, "states_at_the_fermi_level_per_eV_per_atom_of_its_element": {"Ti 3d": 0.34, "C 2p": 0.06, "P 3p": 0.16}}, "ground_state": {"method": "r²SCAN", "program": "our DFT code", "energy_above_hull_meV_per_atom": 40, "magnetic_order": "none"}, "notes_on_the_results": {"notes": ["Part of Ti 3d lies far down, among the s bands, which pull its lower mark down to −8.2 eV, and can pull its centre too, which comes out at −3.29 eV, so neither is given as a value.", "Within 1.5 eV of the Fermi level the density of states, per eV and atom and averaged over about 0.1 eV, is highest (0.84) at +0.85 eV. Within 1.5 eV of the Fermi level it is lowest (0.13) at −1.00 eV."]}, "run_times": {"this_property": ["Our DFT code, r²SCAN single point with density of states (8 atoms, 13×13×13 k-mesh, 24×24×24 k-mesh for the density of states): 26 s on 16 vCPUs (AMD EPYC)."]}}